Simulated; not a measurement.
{"formula": "In2Si2O7", "space_group": "Fd-3m", "property": "dielectric response", "method": {"name": "r²SCAN perturbation theory, at 0 K", "program": "dft", "known_error": "In our tests against measurements, in r²SCAN, electronic permittivities of main-group and closed-shell compounds were typically 4% too high (65 crystals), and static ones under 20 were 4% off (85, mostly measured at room temperature)."}, "notes": ["The indices and the reflectance, at normal incidence, hold well below the gap and above the vibrations, and the polarisability is by Clausius and Mossotti's relation.", "Tensors have x along a and y in the plane of a and b, and a Born tensor is that of the atom at its site's listed position, with a row for each direction of the field. An element's sites are numbered in the structure's order.", "The listed frequencies are harmonic, at Γ and transverse, with each degenerate set given once. Stability away from Γ wasn't calculated.", "The remaining notes are on the crystal's structure and ground state.", "A real form can lie above another if it is made at high pressure or temperature. DFT can also misrank two forms, as r²SCAN puts rutile above anatase, and hcp Co above bcc.", "The gap in r²SCAN is typically 20 to 30% too narrow, by our tests."], "caution": "The crystal's structure or ground state is in some doubt; see the notes after the results.", "structure": {"origin_choice": 2, "cell": {"a": 9.432}, "sites": [["In", "16c", 0, 0, 0], ["Si", "16d", 0.5, 0.5, 0.5], ["O", "8a", 0.125, 0.125, 0.125], ["O", "48f", 0.4289, 0.125, 0.125]], "relaxed_in": "r²SCAN", "starting_structure": "a measured one from the Crystallography Open Database"}, "values": {"static_permittivity": 18.2, "electronic_permittivity": 3.89, "ionic_permittivity": 14.3, "refractive_index": 1.97, "principal_refractive_indices": [1.971, 1.971, 1.971], "birefringence": 0.0, "reflectance_below_the_gap": 0.107, "electronic_polarisability_Å3_per_formula_unit": 12.3, "static_permittivity_tensor": [[18.2, 0, 0], [0, 18.2, 0], [0, 0, 18.2]], "electronic_permittivity_tensor": [[3.89, 0, 0], [0, 3.89, 0], [0, 0, 3.89]], "born_charges_e": [{"site": "In", "mean": 3.51, "tensor": [[3.51, -0.12, -0.12], [-0.12, 3.51, -0.12], [-0.12, -0.12, 3.51]]}, {"site": "Si", "mean": 3.97, "tensor": [[3.97, -0.22, -0.22], [-0.22, 3.97, -0.22], [-0.22, -0.22, 3.97]]}, {"site": "O1", "mean": -2.11}, {"site": "O2", "mean": -2.14, "tensor": [[-2.03, 0, 0], [0, -2.2, -0.37], [0, -0.37, -2.2]]}], "infrared_active_frequencies_cm-1": [144, 177, 383, 489, 591, 623, 733], "permittivity_that_each_adds": [8.24, 0.82, 0.67, 3.03, 1.48, 0.02, 0.08], "other_optical_frequencies_cm-1": [50, 113, 287, 335, 342, 352, 360, 383, 437, 469, 526, 562, 633, 638, 656, 712, 793, 844], "highest_polar_longitudinal_frequency_cm-1": 831}, "measured": ["Measured on In2Si2O7 (C2/m): highest zone-centre phonon 1175 cm⁻¹ (infrared spectroscopy)."], "ground_state": {"method": "r²SCAN", "program": "dft", "energy_above_hull_meV_per_atom": 113, "magnetic_order": "none"}, "notes_on_the_results": {"notes": ["Of the 14.3 that the ions add to the mean permittivity, 8.24 comes from the vibration at 144 cm⁻¹ (kinetic energy 72% In and 19% O), 3.03 from that at 489 cm⁻¹ (68% O and 30% Si) and 1.48 from that at 591 cm⁻¹ (56% Si and 39% O). The polar vibrations' mean frequency, weighted by what each adds and taken over inverse squares, is 179 cm⁻¹.", "The lowest optical vibration's kinetic energy is 100% In, and the highest one's 100% O.", "The structure's symmetry forbids piezoelectricity.", "The remaining notes are on the crystal's structure and ground state.", "The crystal lies 113 meV per atom above another structure of this formula, a measured one (COD 8101227) in space group C2/m."]}, "run_times": {"this_property": ["r²SCAN DFPT Γ-point phonons, permittivity and Born charges with their ground state (22 atoms, 4×4×4 k-mesh, 4×4×4 k-mesh for the field's response in a reduced basis): 2.3 min on 16 vCPUs (AMD EPYC)."]}}